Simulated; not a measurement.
{"formula": "KTlO2", "space_group": "R-3m", "property": "point defect", "of": {"defect": "Sn on Tl's site"}, "method": {"name": "DD-RSH-CAM supercell at one k-point, with the atoms held where r²SCAN left them after a search in PBEsol, and corrected for its size", "program": "VASP 6.6.1, with our DFT code for the band gap and the permittivities, and pydefect 0.10.1 for the correction", "known_error": "Seventeen donors' levels were 0.19 eV from measured ones on average, but the six deeper than 0.1 eV were 0.4 off and the worst 1.7."}, "notes": ["Charges from +1 to −1 were calculated, in a supercell of 64 atoms whose images lie 10.0 Å apart. There, at one mean-value k-point, away from Γ, VASP relaxed ten defect structures with PBEsol, and then, with r²SCAN, the best at each charge that the defect held. A relaxation stops, often at its first step in the second functional, once it is predicted to gain under 4 meV more in the first or 8 meV in the second, and that gain is counted. One that runs out of steps may have up to 50 meV left. The size correction (after Kumagai and Oba) uses a static permittivity of 7.9 to 15.1 by axis.", "Only the nearest neighbours are listed, so longer bonds may be left out.", "The remaining notes are on the crystal's structure and ground state.", "The gap in r²SCAN is typically 20 to 30% too narrow, by our tests."], "caution": "Some of these results are doubtful; see the notes after them.", "structure": {"cell": {"a": 3.449, "c": 18.302}, "sites": [["K", "3a", 0, 0, 0], ["Tl", "3b", 0, 0, 0.5], ["O", "6c", 0, 0, 0.232]], "relaxed_in": "r²SCAN", "starting_structure": "a calculated one from the Materials Project"}, "values": {"host_band_gap_eV": 3.0, "stable_charges": [1, 0], "further_charges_may_be_stable": true, "transition_levels": [{"charges": "+1/0", "above_valence_band_eV": 2.97, "below_conduction_band_eV": 0.03, "kind": "shallow donor"}]}, "ground_state": {"method": "r²SCAN", "program": "our DFT code", "energy_above_hull_meV_per_atom": 0, "magnetic_order": "none"}, "notes_on_the_results": {"notes": ["VASP then ran DD-RSH-CAM on two of the defect's structures and on the perfect cell, with the atoms held. Those are the states that were stable in r²SCAN or might become so, and the hybrid hasn't tested any other charge. The valence-band top is the perfect cell's highest level, moved by r²SCAN's step from its k-point to the true top, and the gap of 3.0 eV is DD-RSH-CAM's by our DFT code. These values leave out spin–orbit coupling, which narrows the ground state's gap by 0.05 eV. DD-RSH-CAM's share of exact exchange falls from 100% at short range to 22% at long range, which is the inverse of the crystal's electronic permittivity, and is half way between at 0.4 Å.", "As the Fermi level rises through the gap, the defect's charge goes from +1 to 0. (+1/0) is shallow: no deeper state of its electron was found, and a hydrogen-like model with a calculated band mass of 0.32 free-electron masses binds it by roughly 0.03 eV. No negative state was found to be stable in the gap.", "Counting from the valence-band top, the study from r²SCAN's energies, in HSE06's gap of 2.1 eV, has (+1/0) shallow, about 0.03 eV from the conduction-band bottom by a hydrogen-like model.", "At a charge of +1, it has 6 O at 2.13 Å, where Tl had 6 O at 2.32 Å.", "In DD-RSH-CAM some of the charge is in a band at a charge of 0, so that state is left out.", "At a charge of −1 the extra electrons spread widely from each of the search's usual starting structures that settled in PBEsol, whose conduction band lies too low. So four distorted starting structures were relaxed again at a k-point where that band lies 0.45 eV higher. None gave a settled structure with those electrons localised in the gap. A DX centre isn't ruled out.", "These further numbers aren't settled. A state at a charge of 0 isn't counted, since some of the charge is in a band. If it is counted, then by DD-RSH-CAM's own states, at +1 and 0, (+1/0) lies 0.32 eV inside the conduction band. The energy of so spread an electron depends on the cell. At its one k-point, the perfect crystal's lowest empty level lies 0.76 eV above the conduction-band bottom, and the electron gains up to 0.39 eV by exchange with itself.", "A shallow level's depth isn't the hybrid's own, since the model takes its mass and permittivity from the study in r²SCAN. In our tests on nine oxides of Zn, Cd or main-group metals, DD-RSH-CAM's gap was always wider than the measured one, by 0.7 eV on average. So this gap may be too wide, and levels may lie nearer one edge or both than is given."]}, "run_times": {"this_property": ["Our DFT code, r²SCAN DFPT permittivity and Born charges with their ground state (4 atoms, 432 k-points, further k-points of its own for the field's response): 28 s on 4 vCPUs (AMD EPYC).", "Our DFT code, RPA@r²SCAN dielectric matrix at one q-point with its ground state (4 atoms, 16 k-points, 564 empty bands, 150 eV screening cutoff): 4 s on 4 vCPUs (Intel Xeon).", "Our DFT code, DD-RSH-CAM single point (4 atoms, 256 k-points): 12 s on 16 vCPUs (AMD EPYC).", "Our DFT code, r²SCAN single point (4 atoms, 196 k-points): 5 s on 4 vCPUs (AMD EPYC).", "Our DFT code, HSE06 single point (4 atoms, 256 k-points): 10 s on 16 vCPUs (AMD EPYC).", "Our DFT code, r²SCAN single point with band energies (4 atoms, 432 k-points, bands at 4 k-points): 5 s on 4 vCPUs (AMD EPYC).", "Our DFT code, r²SCAN DFPT Γ-point phonons, permittivity and Born charges with their ground state (4 atoms, 432 k-points, further k-points of its own for the field's response): 13 s on 16 vCPUs (AMD EPYC).", "pydefect, finite-size charge corrections, 11 runs: 2 s each on 4 vCPUs, summing to 22 s.", "Its runs, timed or not, include those on the perfect crystal, and the semilocal search for the defect's structures."]}}